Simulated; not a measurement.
{"formula": "MnHfO3", "space_group": "R-3", "property": "lattice thermal conductivity", "of": {"temperature_K": 300}, "method": {"name": "the phonons' Boltzmann equation with three-phonon, four-phonon and isotope scattering but none by spins, and wave-like tunnelling between branches, on forces from r²SCAN+U", "program": "The DFT code, phono3py 4.13 and FourPhonon 1.3, with our own scripts for the force constants", "known_error": "In our test of r²SCAN near 300 K on 44 crystals that are bonded in three dimensions, it lay typically 13% above single crystals' measured values and 50% above polycrystals', and one in ten was off by a factor of 2. None of those was a metal or a magnet, or held hydrogen."}, "notes": ["The crystal is taken as perfectly ordered, and any mixing of its elements on one kind of site, as in a solid solution, would usually lower the conductivity, and greatly if their masses differ widely.", "The conductivity is a mean over directions, for the perfect lattice as it is at 0 K, whether or not that survives to this temperature.", "The force constants were fitted to the forces in 142 randomly displaced supercells, with Born charges found by perturbation theory with PBEsol+U, on the crystal as relaxed in that, with a U of 3.9 eV on Mn.", "The forces are those of the antiferromagnetic state that was calculated, at 0 K. Heat that the spins carry is left out, and so is their scattering of phonons. That scattering would lower the lattice's part, above all where the spins are disordered. In our test at 300 K, MnF₂, MnO and MnTe, and NiO and Fe₂O₃ with a U, came out at 0.7 to 1.4 times their measured conductivities, but Cr₂O₃ at 3.4 times.", "The strongest bonds set the cubic forces' share, which says little of a loosely held atom.", "The carriers' medians are weighted by the heat that each mode carries, and that of the free path needn't be the product of the other two. These medians follow whichever modes still carry the heat, so more scattering can raise them.", "Branches are counted from the lowest at each wavevector.", "The phonons' mesh has 1,089 wavevectors, and a listed mode's share of the heat is that of all its equivalent wavevectors together. The modes nearest Γ also stand for the longer waves that the mesh misses, so their shares, and those of the lowest frequencies, depend on the mesh.", "Tunnelling between branches is in the conductivity, and is left out of the shares of the heat and of the medians.", "The heat capacity and the diffusivity too are the vibrations' alone.", "Wavevectors q are in the reciprocal axes of the conventional cell.", "The values leave out spin–orbit coupling.", "The remaining notes are on the crystal's structure and ground state.", "In our tests on oxides of divalent Mn or Ni, the gap in r²SCAN with a U was mostly too narrow, by up to 1.8 eV.", "r²SCAN+U can choose the wrong magnetic order, or give one to a crystal that really has none."], "structure": {"cell": {"a": 5.407, "c": 14.462}, "sites": [["Mn", "6c", 0, 0, 0.1393], ["Hf", "6c", 0, 0, 0.3527], ["O", "18f", 0.0168, 0.308, 0.2539]], "relaxed_in": "r²SCAN+U (U = 1.7 eV on Mn)", "starting_structure": "a calculated one from the Open Quantum Materials Database"}, "values": {"conductivity_W_per_m_K": 6.5, "conductivity_by_axis_W_per_m_K": {"a": 6.9, "b": 6.9, "c": 5.7}, "isotopically_pure_conductivity_W_per_m_K": 6.5, "conductivity_in_100_nm_grains_W_per_m_K": 3.7, "conductivity_by_axis_within_one_100_nm_grain_W_per_m_K": {"a": 4.0, "b": 4.0, "c": 3.2}, "frequency_below_which_heat_is_carried_in_100_nm_grains_cm-1": {"50%": 72, "90%": 210}, "percent_of_heat_by_the_lowest_three_branches_in_100_nm_grains": 70, "lattice_thermal_diffusivity_mm2_per_s": 2.4, "isochoric_heat_capacity_MJ_per_m3_K": 2.71, "heat_carriers": {"median_free_path_nm": 65, "median_speed_km_per_s": 2.8, "median_lifetime_ps": 18, "percent_of_heat_capacity_that_carries_half_the_heat": 0.47}, "frequency_below_which_heat_is_carried_cm-1": {"50%": 50, "90%": 165}, "percent_of_heat_by_frequency_cm-1": {"0 to 25": 11, "25 to 50": 38, "50 to 75": 23, "75 to 100": 11, "100 to 125": 2, "125 to 150": 2, "150 to 175": 4, "175 to 200": 2, "200 to 225": 1, "over 225": 5}, "percent_of_heat_by_branch": {"1": 14, "2": 43, "3": 27, "4": 2, "5": 1, "6": 2, "7 to 30": 12}, "modes_that_carry_the_most_heat": [{"branch": 3, "at": "q = (1/11, 0, 0)", "equivalent_wavevectors": 6, "frequency_cm-1": 40, "speed_km_per_s": 6.0, "lifetime_ps": 56, "percent_of_heat": 9.8}, {"branch": 2, "at": "q = (1/11, 0, 0)", "equivalent_wavevectors": 6, "frequency_cm-1": 20, "speed_km_per_s": 3.0, "lifetime_ps": 170, "percent_of_heat": 7.8}, {"branch": 2, "at": "q = (1/11, 0, 1/3)", "equivalent_wavevectors": 6, "frequency_cm-1": 30, "speed_km_per_s": 3.0, "lifetime_ps": 120, "percent_of_heat": 5.6}, {"branch": 2, "at": "q = (0, 1/11, 1/3)", "equivalent_wavevectors": 6, "frequency_cm-1": 30, "speed_km_per_s": 3.0, "lifetime_ps": 88, "percent_of_heat": 4.0}, {"branch": 3, "at": "q = (0, 0, 1/3)", "equivalent_wavevectors": 2, "frequency_cm-1": 39, "speed_km_per_s": 4.9, "lifetime_ps": 69, "percent_of_heat": 3.8}, {"branch": 3, "at": "q = (1/11, 0, 1/3)", "equivalent_wavevectors": 6, "frequency_cm-1": 53, "speed_km_per_s": 5.0, "lifetime_ps": 16, "percent_of_heat": 2.1}, {"branch": 2, "at": "q = (1/11, 1/11, 0)", "equivalent_wavevectors": 6, "frequency_cm-1": 34, "speed_km_per_s": 2.9, "lifetime_ps": 63, "percent_of_heat": 2.0}, {"branch": 3, "at": "q = (1/11, 1/11, 0)", "equivalent_wavevectors": 6, "frequency_cm-1": 67, "speed_km_per_s": 5.5, "lifetime_ps": 16, "percent_of_heat": 1.9}], "heat_capacity_weighted_anharmonic_linewidth_percent_of_frequency": 2.5, "cubic_forces_at_classical_thermal_displacements_percent_of_harmonic": 15, "four_phonon_percent_of_heat_carrying_phonons_scattering": 8, "tunnelling_percent_of_conductivity": 5}, "ground_state": {"method": "r²SCAN+U", "program": "dft", "energy_above_hull_meV_per_atom": 31, "magnetic_order": "antiferromagnetic"}, "notes_on_the_results": {"notes": ["The conductivity would be 8% higher without four-phonon scattering, and unchanged in the relaxation-time approximation.", "Our own correction for the longest sound waves, which phono3py's mesh samples poorly, gives 15% of the conductivity.", "The grains' walls are taken to scatter every phonon. The conductivity in grains includes 0.33 W/(m K) of tunnelling, which was calculated again with the walls' scattering added to the modes' widths. The values by axis within one grain include tunnelling.", "Tunnelling isn't calculated again for the mean values without four-phonon scattering and with one isotope of each element, but is held at 0.33 W/(m K).", "By the fitted force constants, the lowest optical mode at Γ is 119 cm⁻¹, moving the atoms mostly along c, with 86% of its kinetic energy on Hf and 13% on Mn; and the lowest mode of the waves that double the cell, at q = (0, 0, 3/2), is 61 cm⁻¹, moving the atoms mostly perpendicular to c, with 80% of its kinetic energy on Hf and 14% on O. A mode can be low because its atoms are heavy, so these shares needn't show which atom is held most loosely.", "A separate calculation of its harmonic spectrum, by frozen waves, found no imaginary mode at its own wavevectors."]}, "run_times": {"this_property": ["Drawing of randomly displaced supercells: 2 s on 4 vCPUs (AMD EPYC).", "r²SCAN+U single point, 110 runs (spin-polarised): from 11 s (50 atoms, 6 k-points) to 30 s (50 atoms, 9 k-points) on 16 vCPUs (AMD EPYC), summing to 33 min.", "r²SCAN+U single point, 36 runs (30 atoms, spin-polarised): from 21 s (9 k-points) to 38 s (12 k-points) on 4 vCPUs (AMD EPYC), summing to 17 min.", "PBEsol+U single point, 2 runs (10 atoms, spin-polarised): 10 s (98 k-points) and 18 s (7×7×7 k-mesh) on 4 vCPUs (AMD EPYC).", "PBEsol+U relaxation (10 atoms, 98 k-points, spin-polarised, 6 steps): 15 s on 4 vCPUs (AMD EPYC).", "PBEsol+U single point with band energies (10 atoms, 7×7×7 k-mesh, bands at 89 k-points, spin-polarised): 12 s on 16 vCPUs (AMD EPYC).", "PBEsol+U single point with band energies, 2 runs (10 atoms, 7×7×7 k-mesh, spin-polarised): 20 s (bands at 26 k-points) and 22 s (bands at 41 k-points) on 4 vCPUs (AMD EPYC).", "PBEsol+U DFPT permittivity and Born charges with their ground state (10 atoms, 98 k-points, further k-points of its own for the field's response, spin-polarised): 18 s on 16 vCPUs (AMD EPYC).", "phono3py and FourPhonon, phonon Boltzmann transport with three-phonon scattering and randomly sampled four-phonon processes, after a fit of force constants to given forces (10 atoms, 1,089 three-phonon q-points): 4.4 min on 16 vCPUs (Intel Xeon).", "Together these used 11 vCPU-hours."]}}